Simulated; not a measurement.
{"formula": "Eu2(AsO4)(CO3)", "space_group": "P-1", "property": "relaxed structure and formation energy", "method": {"name": "r²SCAN", "program": "dft", "known_error": "On oxides and halides in our tests, it missed measured formation enthalpies by 0.07 eV per atom and volumes by 1% on average. Its competing phases and elements may have used any of our builds. Put on one zero, their energies agreed within 0.13 meV per atom in nine of ten, but about one magnetic run in fifty ended in another state."}, "notes": ["A learned potential took the relaxation's first steps, and DFT finished it. No distortion of lower symmetry was looked for, except any that an order of spins or orbitals brings, so the crystal may be unstable against one.", "The hull is built from a list of measured and predicted phases of these elements, in the same method. Most of those were relaxed by a learned potential and then loosely by DFT, which in a few left the potential's cell as it was.", "The states at the Fermi level are averaged over about 0.1 eV.", "A label such as Eu1 counts that element's sites, in the structure's order.", "Our list of phases has no other structure of this formula, so none was compared.", "r²SCAN can make the volume of a compound of divalent Eu 5% too small. It also binds trivalent Eu too weakly, by about 0.6 eV for each Eu atom beyond its usual error, in our test against measurement.", "r²SCAN can choose the wrong magnetic order in a metal."], "caution": "Some of these results are doubtful; see the notes after them.", "values": {"formation_energy_eV_per_atom": -2.414, "energy_above_hull_meV_per_atom": 0, "cohesive_energy_eV_per_atom": 5.57, "band_gap_eV": 0.0, "states_at_fermi_level_per_eV_per_atom": 0.93, "unenhanced_sommerfeld_coefficient_mJ_per_K2_per_mol_of_atoms": 2.19, "density_g_per_cm3": 5.89, "volume_Å3_per_atom": 12.89, "magnetic_order": "ferromagnetic", "kind_of_order_is_decided_in_this_method": false, "net_moment_μB_per_formula_unit": 13.0, "dimensions_of_bonding": 3, "is_polar": false, "nearest_neighbours_Å": {"C–O": 1.28, "As–O": 1.67, "Eu–O": 2.42}, "neighbours": {"Eu1": "8 O (7 at 2.45 to 2.55 and 1 at 2.93 Å) [1 more O at 3.15 Å]", "Eu2": "8 O at 2.42 to 2.57 Å", "C": "3 O (2 at 1.28 and 1 at 1.30 Å)", "As": "4 O at 1.67 to 1.71 Å [AsO₄ tetrahedron, angles 103 to 115°]", "O1": "1 As at 1.70 Å and 3 Eu (1 at 2.45, 1 at 2.52 and 1 at 2.93 Å)", "O2": "1 As at 1.71 Å and 3 Eu (1 at 2.52, 1 at 2.56 and 1 at 2.57 Å)", "O3, O4 and O7": "1 C at 1.28 to 1.30 Å and 2 Eu at 2.42 to 2.56 Å", "O5 and O6": "1 As at 1.67 to 1.68 Å and 2 Eu at 2.44 to 2.54 Å"}, "shortest_distances_of_other_pairs_Å": {"Eu–C": 3.28, "Eu–Eu": 3.66}, "lowest_mixture_of_other_formulas": [{"formula": "Eu2(CO3)3", "space_group": "C2", "share_of_atoms": 0.424, "formation_energy_eV_per_atom": -2.18, "structure_is_by_analogy": true}, {"formula": "Eu2As2O7", "space_group": "P1", "share_of_atoms": 0.333, "formation_energy_eV_per_atom": -2.333, "structure_is_by_analogy": true}, {"formula": "Eu2O(AsO4)", "space_group": "C2/c", "share_of_atoms": 0.242, "formation_energy_eV_per_atom": -2.647, "structure_is_by_analogy": true}], "energy_above_that_mixture_meV_per_atom": -70}, "structure": {"cell": {"a": 6.736, "b": 6.777, "c": 7.032, "alpha": 95.16, "beta": 117.22, "gamma": 91.21}, "sites": [["Eu", "2i", 0.2031, 0.3634, 0.2973], ["Eu", "2i", 0.2538, 0.1047, 0.7983], ["C", "2i", 0.3262, 0.5983, 0.77], ["As", "2i", 0.2516, 0.8508, 0.2745], ["O", "2i", -0.011, 0.2804, 0.9061], ["O", "2i", 0.1597, 0.0246, 0.4018], ["O", "2i", 0.1908, 0.7316, 0.7621], ["O", "2i", 0.2411, 0.4243, 0.665], ["O", "2i", 0.4077, 0.6893, 0.4371], ["O", "2i", 0.3793, 0.9763, 0.161], ["O", "2i", 0.4618, 0.3651, 0.124]], "relaxed_in": "r²SCAN", "before_relaxation": {"source": "a guess, made by putting other elements into another crystal's structure, and relaxing or resizing it with learned potentials", "space_group": "P-1", "cell": {"a": 6.786, "b": 6.863, "c": 7.043, "alpha": 96.4, "beta": 116.41, "gamma": 92.02}, "sites": [["Eu", "2i", 0.2235, 0.3391, 0.3098], ["Eu", "2i", 0.2559, 0.0943, 0.7999], ["C", "2i", 0.3141, 0.5978, 0.7679], ["As", "2i", 0.2419, 0.8433, 0.266], ["O", "2i", 0.0089, 0.2592, 0.9279], ["O", "2i", 0.1682, 0.0168, 0.4122], ["O", "2i", 0.173, 0.7239, 0.7528], ["O", "2i", 0.2419, 0.4178, 0.6716], ["O", "2i", 0.383, 0.6745, 0.4135], ["O", "2i", 0.3846, 0.9742, 0.1689], ["O", "2i", 0.4773, 0.3501, 0.127]]}}, "notes_on_the_results": {"notes": ["Through its 8 O, each Eu shares edges with 5 Eu and 1 As, and corners with 1 Eu, 3 C and 3 As. Through its 3 O, C shares corners with 6 Eu. Through its 4 O, As shares edges with 2 Eu, and corners with 6 Eu.", "The formation energy is relative to distorted bcc Eu (antiferromagnetic in r²SCAN), graphite, black As (not its usual form) and O₂ molecules.", "Its Eu has a moment of about 6 μB, which marks it as trivalent, or nearly so. The real trivalent ion has no moment in its ground state, since its orbital moment, which is left out here, cancels its spin. r²SCAN also puts its one empty majority-spin 4f level at or just above the Fermi level, which closes any real gap or makes it far too narrow.", "The magnetic order is undecided, since the lowest states are too close to rank with confidence.", "Any gap is under 0.05 eV. Its Fermi level lies less than 0.1 eV above a gap of about 0.4 eV, with 2 electrons between them for every 22 atoms, and less than 0.1 eV below a gap of about 2.3 eV, with 2 holes between them for every 22 atoms. r²SCAN puts europium's filled 4f states too high, which often closes a gap, and then makes its magnetic order unreliable. In that functional the crystal's electrons nearly fill whole bands, so the real one may well be a semiconductor."]}, "run_times": {"relaxation_and_ground_state": ["The learned potential PET-OMat, first guess at the structure, which DFT may not use (22 atoms): 10 s on 4 vCPUs (Intel Xeon).", "r²SCAN single point, 43 runs (spin-polarised): from 11 s (22 atoms, 72 k-points, light settings) to 2.1 min (22 atoms, 336 k-points) on 16 vCPUs, summing to 23 min.", "r²SCAN relaxation (22 atoms, 150 k-points, spin-polarised, 7 steps): 2.2 min on 16 vCPUs (Intel Xeon).", "r²SCAN single point with band energies, 3 runs (22 atoms, 336 k-points, spin-polarised): from 64 s (bands at 7 k-points) to 3.2 min (bands at 227 k-points) on 16 vCPUs, summing to 5.8 min.", "Together these used 8.2 vCPU-hours."]}}